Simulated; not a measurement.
{"formula": "Ba7AgSb2O2", "space_group": "I4/mmm", "property": "Bader charges", "method": {"name": "r²SCAN+rVV10, with Bader's analysis of the density", "program": "our DFT code", "known_error": "In our tests on over 100 crystals, our DFT code's and VASP's mean charges of an element differed by 0.01 e in the median, and by about 0.3 e at most, in perchlorates, where our DFT code's match a calculation with all the electrons."}, "notes": ["Sites are numbered by element in the order of the structure's list, and are given only where an element's atoms differ by 0.05 e or more.", "A Bader charge is not an oxidation state: in a salt it's usually smaller, and in an alloy it also counts how the atoms share the space.", "Our own script averages the atoms' charges, and gives any maximum of the density on a bond between two like atoms of a non-metal or metalloid to those atoms.", "Electrons between the atoms, as in an electride, count as an atom's unless the density has a maximum there.", "The values leave out spin–orbit coupling.", "The remaining notes are on the crystal's structure and ground state.", "r²SCAN+rVV10 can give a metal moments that are too large, or that the real one lacks, and can choose the wrong order."], "caution": "The crystal's structure or ground state is in some doubt; see the notes after the results.", "structure": {"cell": {"a": 5.314, "c": 29.041}, "sites": [["Ba", "2a", 0, 0, 0], ["Ba", "4e", 0, 0, 0.2007], ["Ba", "8g", 0, 0.5, 0.096], ["Ag", "2b", 0, 0, 0.5], ["Sb", "4e", 0, 0, 0.3209], ["O", "4e", 0, 0, 0.096]], "relaxed_in": "r²SCAN+rVV10", "starting_structure": "a calculated one from the Alexandria database"}, "values": {"mean_charges_e": {"Ba": 1.24, "Ag": -1.85, "Sb": -1.91, "O": -1.49}, "charges_of_unlike_sites_e": {"Ba1": 1.12, "Ba2": 1.33, "Ba3": 1.22}, "mean_basin_volumes_Å3": {"Ba": 29.8, "Ag": 50.6, "Sb": 59.0, "O": 16.5}}, "ground_state": {"method": "r²SCAN+rVV10", "program": "our DFT code", "energy_above_hull_meV_per_atom": 41, "magnetic_order": "antiferromagnetic"}, "notes_on_the_results": {"notes": ["The remaining notes are on the crystal's structure and ground state.", "In its magnetic order, a distortion strains the crystal by up to 0.4% and shifts atoms by up to 0.03 Å, which is averaged out in the structure that is given.", "The ground state's bands, in r²SCAN+rVV10, touch or overlap only slightly, and that functional can close a real gap."]}, "run_times": {"this_property": ["Our DFT code, r²SCAN+rVV10 single point with Bader charges (24 atoms, 144 k-points, spin-polarised): 33 min on 16 vCPUs (Intel Xeon)."]}}